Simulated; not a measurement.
{"formula": "BaTiO3", "space_group": "P4mm", "property": "relaxed structure and ground state", "method": {"name": "PBE0", "program": "dft", "in_general": "The crystal is relaxed with density functional theory in a plane-wave PAW code, using PBE0, a hybrid functional with a quarter of exact exchange, with spin. DFT starts from a learned potential's guess (PET-MAD or PET-OMat) where that lies near the starting structure, and from the starting structure too where the guess goes far. A few collinear magnetic orders are tried wherever a moment survives, and the relaxation keeps the starting symmetry unless such an order lowers it. All this is at 0 K, for perfectly ordered crystals, without zero-point energy, spin–orbit coupling, a Hubbard U or long-range dispersion forces. Here r²SCAN relaxes each crystal first and searches its magnetic orders. PBE0 then relaxes it again on a coarser k-mesh, and its energy is corrected to the usual mesh by the change that r²SCAN shows between the two. In HSE06, where we tested it, that leaves an error of about 2 meV per atom in an insulator, and up to 20 in a metal. Where both functionals give a crystal no moments and a gap of over 0.15 eV, and r²SCAN shows that the coarser mesh displaces its structure, that is corrected in the same way."}, "values": {"volume_Å3_per_atom": 12.89, "density_g_per_cm3": 6.01, "band_gap_eV": 4.11, "least_direct_gap_eV": 4.61, "magnetic_order": "none"}, "structure": {"cell": {"a": 3.951, "c": 4.129}, "sites": [["Ba", "1a", 0, 0, 0], ["Ti", "1b", 0.5, 0.5, 0.4811], ["O", "1b", 0.5, 0.5, 0.0461], ["O", "2c", 0.5, 0, 0.5256]], "relaxed_in": "PBE0", "starting_structure": "a measured one from the Crystallography Open Database", "before_relaxation": {"space_group": "P4mm", "cell": {"a": 3.99, "c": 4.023}, "sites": [["Ba", "1a", 0, 0, 0], ["Ti", "1b", 0.5, 0.5, 0.478], ["O", "1b", 0.5, 0.5, 0.021], ["O", "2c", 0.5, 0, 0.512]]}}, "measured": ["Measured at 298 K: a = 3.990 Å and c = 4.023 Å (Aimi et al., Journal of the Ceramic Society of Japan, 2020; COD 1559964). The relaxed volume is 0.6% larger. In the measured cell, the relaxed fractional coordinates put every atom within 0.06 Å of its measured place."], "notes_on_the_results": {"notes": ["Relaxed BaTiO₃: space group P4mm, 5 atoms in the primitive cell, 12.89 Å³ per atom, 6.01 g/cm³", "Neighbours: Ba has 12 O (4 at 2.78, 4 at 2.80 and 4 at 2.93 Å) [BaO₁₂ cuboctahedron]. Ti has 6 O (1 at 1.80, 4 at 1.98 and 1 at 2.33 Å) [TiO₆ octahedron, uneven bonds, angles 85 to 95°]. O1 has 2 Ti at 1.80 and 2.33 Å (180° apart) and 4 Ba at 2.80 Å. O2 has 2 Ti at 1.98 Å (169° apart) and 4 Ba (2 at 2.78 and 2 at 2.93 Å). The shortest Ba–Ti distance is 3.43 Å, Ba–Ba 3.95 Å and Ti–Ti 3.95 Å.", "Formation energy: −3.254 eV per atom, from bcc Ba (space group Im-3m), ω-Ti (space group P6/mmm; PBE0 puts this form 12 meV per atom lower than hcp Ti) and O₂ molecules.", "Magnetism: no moments.", "r²SCAN had relaxed the crystal to 12.98 Å³ per atom.", "Band gap (PBE0): 4.11 eV, indirect, from A to Γ. The least direct gap is 4.61 eV, at Γ. On this structure r²SCAN's gap is 2.27 eV, and its least direct gap is 2.79 eV."]}, "run_times": {"this_calculation": ["r²SCAN single point, 4 runs (5 atoms): from 4 s (5×5×5 k-mesh) to 8 s (588 k-points) on 4 vCPUs, summing to 24 s.", "r²SCAN relaxation (5 atoms, 128 k-points, 6 steps): 14 s on 4 vCPUs (Intel Xeon).", "PBE0 relaxation (5 atoms, 5×5×5 k-mesh, 5 steps): 28 s on 16 vCPUs (AMD EPYC).", "r²SCAN single point with band energies, 2 runs (5 atoms, 128 k-points): 4 s (bands at 6 k-points) and 6 s (bands at 91 k-points) on 4 vCPUs (AMD EPYC).", "PBE0 single point (5 atoms, 128 k-points): 6 s on 16 vCPUs (AMD EPYC).", "Together these used 12 vCPU-minutes."]}}